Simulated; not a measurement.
{"film": "organosilicate glass (SiCOH) with one methyl group to three Si", "guest": "Sc", "charge": "+1", "method": "Plane-wave PAW DFT in our DFT code, at Γ, in fixed periodic cells with one added atom of the guest. Many starts were proposed by a learned potential, and r²SCAN found every structure here, with a cutoff of 330 eV, coarse grids and a held total spin. Energies are single points at those structures, with a free spin and the program's search for lower electronic states, in r²SCAN, r²SCAN+rVV10 and PBEsol at 570 eV, and in HSE06 and DD-PBE0 at 510 eV. (The cutoffs are smooth, and the program's warnings quote their upper ends, 10% higher.) Another method may prefer another site, spin or path than r²SCAN's. DD-PBE0 is PBE0 with 1/ε∞ of exact exchange, here 0.48. A full shell with a wide gap was tested for a magnetic state only in r²SCAN. There is no spin–orbit coupling, and no thermal or zero-point term. A cell's highest filled and lowest empty Kohn–Sham levels are given where they lie at the guest, shifted for its images, which can put them outside the gap.", "cells": "The film is modelled by 5 periodic cells, with no surface, which were chosen from 12 for a low energy and a wide gap. Each was built from chosen groups, with no dangling bond, by Wooten, Winer and Weaire's bond switching on our own rough springs, at a chosen 1.72 g/cm³, so its chemistry is assumed, and a deposited film has more defects. The learned potential PET-MAD-S 1.6 then relaxed each, with or without a brief anneal, and kept whichever of 60 or more local disturbances lowered it, and r²SCAN+rVV10 relaxed it to zero stress. This record uses 3 of them.", "check_against_measurements": "This film and charge haven't been checked. In the method's main check, which it missed, singly charged ions' barriers in SiO₂ and As₂Se₃ were about a quarter too low. Six looser comparisons were from 56% too low to 31% too high, and four disputed or doubtful measurements were missed by factors of 2 to 9.", "known_errors": "Cells' barriers scatter by a median 21% of their mean. A missed chain leaves a barrier too high, and a missed site too low. Searched twice as hard from another seed, 11 barriers under 2.8 eV moved by a mean of 7% (37% at worst). Higher ones are usually too high: 11 moved by a mean of 12% (39% at worst), mostly downwards. The RPA, at r²SCAN's structures, differed from 113 full shells' barriers by a mean of 4%, and VASP's r²SCAN from 14 barriers by 1%. In cells four times as large, 9 barriers at charge +1 moved by a mean of 1.4%, and 3 other saddles weren't found again. Real films have rarer and deeper traps, and other defects, than a few small cells do.", "film_alone": {"atoms_in_a_cell": {"Si": 30, "C": 10, "O": 55, "H": 30}, "density_g_per_cm3": 1.79, "r²SCAN_permittivity_at_Γ_as_a_median_of_three_cells": {"static": 3.27, "optical": 2.07}, "gap_at_Γ_eV": {"r²SCAN": 6.36, "r²SCAN+rVV10": 6.22, "PBEsol": 5.68, "HSE06": 7.25, "DD-PBE0": 10.12}}, "definitions": "A cell's barrier is the highest top on the lowest chain of hops found that takes the guest from its lowest site to a site at least 10 Å away, and counts from the lowest site. The search, in r²SCAN, pulled the guest from the low sites in many directions, ran elastic bands between some of them, converged the saddles that mattered, and relaxed to both sides of each. The other methods were run only at the first site and r²SCAN's one or two highest tops, so they can miss their own highest. It's that atom's own barrier, with no field and no other defect. The charge is the whole cell's, and the barrier has no correction for its images. The film's strain energy is that of its atoms as they stand, with the guest taken away, over the untouched film. Its lasting change compares the last site with the first, each emptied and relaxed. Two of the film's atoms count as bonded up to 0.33 Å over their covalent radii's sum, unless both are Si, Ge, B or P and they share two or more N, O or C neighbours. A bond is listed as broken or made only if their distance also changes by over 0.5 Å, and a metal's contacts with metals, Si or Ge aren't listed.", "this_charge's_mean_energy_over_the_stablest_at_mid-gap_eV": {"r²SCAN": 0.0, "HSE06": 0.0}, "mean_barrier_eV": {"r²SCAN": 2.79, "r²SCAN+rVV10": 2.79, "PBEsol": 2.81, "HSE06": 2.88, "DD-PBE0": 2.94}, "methods_spread_percent_of_r²SCAN's": 5, "methods_agree_on_the_cells'_order": false, "rates": {"about": "log₁₀ of the rate a second of such a move, from each method's mean barrier, with an assumed prefactor of 10¹³ a second, no field, and the film and the charge unchanged. An error of 0.2 eV is 1.5 powers of ten at 400 °C.", "100 °C": {"r²SCAN": -24.7, "r²SCAN+rVV10": -24.7, "PBEsol": -25.0, "HSE06": -25.9, "DD-PBE0": -26.7, "r²SCAN's_slowest_and_fastest_cells": [-26.5, -21.9]}, "400 °C": {"r²SCAN": -7.9, "r²SCAN+rVV10": -7.9, "PBEsol": -8.0, "HSE06": -8.6, "DD-PBE0": -9.0, "r²SCAN's_slowest_and_fastest_cells": [-8.9, -6.3]}}, "by_cell": {"cell 1": {"search": "7 paths that a learned potential proposed, 307 pulls (22 of them drawing together atoms of the film that had lost a bond) and 9 bands met 202 sites and 40 converged saddles, in 17,513 force calls, of which the last 8,155 gained little or nothing.", "barrier_eV": {"r²SCAN": 2.58, "r²SCAN+rVV10": 2.57, "PBEsol": 2.73, "HSE06": 2.68, "DD-PBE0": 2.48}, "r²SCAN": {"lowest_site": {"film's_bonds_changed": {"broken": {"Si–O": 1}}, "neighbours_Å": "O 1.88, O 2.25, O 2.35, O 2.36, O 2.56, Si 2.60", "guest's_Bader_charge_e": 1.94, "cell's_moment_μB": 0, "highest_filled_level": {"over_the_film's_valence_edge_eV": 1.67, "share_on_the_guest": 0.24}, "lowest_empty_level": {"over_the_film's_valence_edge_eV": 4.52, "share_on_the_guest": 0.77}, "film's_strain_energy_eV": 6.88, "atoms_within_3.6_Å_of_the_guest_xyz": "O 1.15 1.33 0.66; O 1.45 -1.70 -0.32; O -0.18 0.00 -2.34; O -1.36 1.63 -1.02; O -1.70 1.31 1.39; Si 1.08 -1.92 1.40; O -2.51 -1.60 -0.43; Si -0.86 1.52 -2.58; Si -2.16 2.34 0.20; Si 1.41 2.49 1.78; Si -0.24 -1.40 -3.27; Si -1.21 1.59 2.96; Si 2.16 -2.31 -1.66"}, "highest_top": {"distance_from_the_lowest_site_Å": 9.2, "film's_bonds_changed_since_then": {"broken": {"C–H": 1}, "made": {"Si–O": 1}}, "neighbours_Å": "H 1.74, C 2.21, O 2.27, O 2.67", "guest's_Bader_charge_e": 1.91, "cell's_moment_μB": 0, "highest_filled_level": {"over_the_film's_valence_edge_eV": 0.07, "share_on_the_guest": 0.18}, "lowest_empty_level": {"over_the_film's_valence_edge_eV": 3.22, "share_on_the_guest": 0.82}, "film's_strain_energy_eV": 6.2, "atoms_within_3.6_Å_of_the_guest_xyz": "H 1.64 0.15 0.56; C -1.53 1.59 0.16; O 0.57 1.73 -1.36; O 0.15 -2.64 0.38; H -2.23 1.43 -0.67; H -0.31 -0.35 2.72; Si -0.20 2.75 -0.23; H -2.09 1.81 1.07; O 0.76 2.68 1.08; H 1.48 -0.31 2.75; C 0.57 0.12 3.17; H 0.57 1.18 2.97; Si 1.91 1.91 -2.35"}, "hops": [{"top_eV": 2.25, "neighbours_at_the_top_Å": "O 2.25, O 2.35, O 2.39, O 2.45, O 2.46, Si 2.53, H 2.58", "next_site_eV": 1.35, "neighbours_there_Å": "C 2.17, O 2.28, O 2.31, O 2.34, O 2.58, Si 2.65, O 2.77", "guest_moves_Å": 1.4, "film's_largest_move_Å": 1.8, "lesser_sites_passed": 1}, {"top_eV": 2.04, "top_is": "the highest point of a pull or a band, as no saddle converged", "neighbours_at_the_top_Å": "C 2.11, O 2.33, O 2.35, Si 2.63, O 2.77, O 2.82", "next_site_eV": 1.46, "neighbours_there_Å": "O 2.04, C 2.14, O 2.25, O 2.33", "guest_moves_Å": 3.0, "film's_largest_move_Å": 1.9, "lesser_sites_passed": 2}, {"top_eV": 2.52, "neighbours_at_the_top_Å": "O 2.08, O 2.29, O 2.35", "next_site_eV": 1.29, "neighbours_there_Å": "H 1.77, O 2.12, C 2.19, H 2.46, O 2.54", "guest_moves_Å": 1.4, "film's_largest_move_Å": 3.2, "lesser_sites_passed": 3}, {"top_eV": 1.72, "neighbours_at_the_top_Å": "H 1.80, C 2.13, O 2.17, H 2.45", "next_site_eV": 1.09, "neighbours_there_Å": "H 1.79, C 2.23, O 2.23, O 2.35, O 2.36", "guest_moves_Å": 2.7, "film's_largest_move_Å": 1.7}, {"top_eV": 1.91, "top_is": "the highest point of a pull or a band, as no saddle converged", "neighbours_at_the_top_Å": "H 1.76, O 2.22, O 2.31, C 2.44, O 2.63, O 2.80", "next_site_eV": 1.16, "neighbours_there_Å": "H 1.78, O 2.19, C 2.25, O 2.38, O 2.47", "guest_moves_Å": 0.7, "film's_largest_move_Å": 1.0}, {"top_eV": 2.58, "top_is": "the highest point of a pull or a band, as no saddle converged", "neighbours_at_the_top_Å": "H 1.74, C 2.21, O 2.27, O 2.67", "next_site_eV": 1.63, "neighbours_there_Å": "H 1.85, C 2.22, H 2.24, O 2.34, O 2.37, O 2.40, H 2.49", "guest_moves_Å": 5.1, "film's_largest_move_Å": 5.5, "lesser_sites_passed": 3}], "film's_bonds_changed_at_the_end": {"broken": {"C–H": 1}, "made": {"Si–O": 1}}, "lasting_change_in_the_film_eV": 0.0}}, "cell 2": {"search": "8 paths that a learned potential proposed, 673 pulls (188 of them drawing together atoms of the film that had lost a bond) and 16 bands met 347 sites and 62 converged saddles, in 32,274 force calls, of which the last 7,728 gained little or nothing.", "barrier_eV": {"r²SCAN": 2.86, "r²SCAN+rVV10": 2.85, "PBEsol": 2.66, "HSE06": 2.91, "DD-PBE0": 3.22}, "r²SCAN": {"lowest_site": {"film's_bonds_changed": {"broken": {"Si–O": 4}, "made": {"Si–O": 2, "Si–Si": 1}}, "neighbours_Å": "O 1.88, O 1.89, O 2.24, O 2.26, O 2.42, O 2.46", "guest's_Bader_charge_e": 2.09, "cell's_moment_μB": 0, "lowest_empty_level": {"over_the_film's_valence_edge_eV": 4.65, "share_on_the_guest": 0.74}, "film's_strain_energy_eV": 10.46, "atoms_within_3.6_Å_of_the_guest_xyz": "O 0.91 -0.39 1.60; O -0.72 1.63 0.63; O 1.60 0.28 -1.53; O -1.61 -1.45 0.63; O -1.37 -0.89 -1.79; O 1.17 -2.01 -0.80; Si -2.58 -1.28 -0.73; Si 2.46 -1.17 -1.37; Si 0.50 -0.64 3.13; Si 1.20 1.24 -2.84; Si -1.13 -2.64 1.77; Si -0.67 2.83 1.73; O -0.14 0.62 -3.48; O -3.50 0.04 -0.62"}, "highest_top": {"distance_from_the_lowest_site_Å": 9.0, "film's_bonds_changed_since_then": {"broken": {"Si–O": 3, "Si–Si": 1}, "made": {"Si–O": 3, "Si–Si": 1}}, "neighbours_Å": "O 1.72, O 2.20, O 2.27, O 2.31", "guest's_Bader_charge_e": 1.94, "cell's_moment_μB": 0, "lowest_empty_level": {"over_the_film's_valence_edge_eV": 3.86, "share_on_the_guest": 0.81}, "film's_strain_energy_eV": 9.49, "atoms_within_3.6_Å_of_the_guest_xyz": "O 0.53 -0.02 -1.64; O 0.94 -1.92 0.53; O 1.85 0.27 1.29; O -2.11 -0.73 0.61; Si 2.40 -1.29 1.00; O -1.18 -2.71 -0.69; Si -2.48 -1.76 -0.68; Si 0.00 -3.29 0.28; O -2.57 -0.86 -1.99; Si 2.48 1.83 1.33; O 1.25 2.77 1.75; O 2.81 2.19 -0.20"}, "hops": [{"top_eV": 0.99, "neighbours_at_the_top_Å": "O 1.84, O 1.84, O 2.18, O 2.65", "next_site_eV": 0.46, "neighbours_there_Å": "O 1.87, O 1.88, O 2.20, O 2.36, O 2.64, O 2.78", "guest_moves_Å": 2.1, "film's_largest_move_Å": 1.2, "lesser_sites_passed": 1}, {"top_eV": 2.49, "top_is": "the highest point of a pull or a band, as no saddle converged", "neighbours_at_the_top_Å": "O 1.84, O 1.87, H 2.37, O 2.44, H 2.53", "next_site_eV": 1.29, "neighbours_there_Å": "O 1.86, O 1.92, O 2.24, O 2.33, O 2.47", "guest_moves_Å": 5.6, "film's_largest_move_Å": 3.1, "lesser_sites_passed": 7}, {"top_eV": 2.47, "top_is": "the highest point of a pull or a band, as no saddle converged", "neighbours_at_the_top_Å": "O 1.78, O 2.13, O 2.33, O 2.35, O 2.57, O 2.71", "next_site_eV": 0.53, "neighbours_there_Å": "O 1.85, O 1.87, O 2.19, O 2.31, O 2.87", "guest_moves_Å": 1.8, "film's_largest_move_Å": 2.3}, {"top_eV": 2.3, "neighbours_at_the_top_Å": "O 1.85, O 2.05, O 2.27, O 2.32, O 2.43, O 2.68", "next_site_eV": 0.08, "neighbours_there_Å": "O 1.86, O 2.05, O 2.06, O 2.26, O 2.35", "guest_moves_Å": 1.5, "film's_largest_move_Å": 2.9, "lesser_sites_passed": 1}, {"top_eV": 2.81, "neighbours_at_the_top_Å": "O 1.85, O 2.00, O 2.24, O 2.24, O 2.37", "next_site_eV": 2.25, "neighbours_there_Å": "O 1.83, O 2.12, O 2.28, O 2.29, O 2.30, O 2.33", "guest_moves_Å": 0.6, "film's_largest_move_Å": 1.4, "lesser_sites_passed": 1}, {"top_eV": 2.86, "neighbours_at_the_top_Å": "O 1.72, O 2.20, O 2.27, O 2.31", "next_site_eV": 1.95, "neighbours_there_Å": "O 1.69, O 2.27, O 2.28, O 2.41, O 2.42", "guest_moves_Å": 3.8, "film's_largest_move_Å": 2.9, "lesser_sites_passed": 2}], "film's_bonds_changed_at_the_end": {"broken": {"Si–O": 3, "Si–Si": 1}, "made": {"Si–O": 3, "Si–Si": 1}}, "lasting_change_in_the_film_eV": 0.5}}, "cell 3": {"search": "9 paths that a learned potential proposed, 373 pulls (44 of them drawing together atoms of the film that had lost a bond) and 11 bands met 233 sites and 47 converged saddles, in 19,951 force calls, of which the last 7,658 gained little or nothing.", "barrier_eV": {"r²SCAN": 2.93, "r²SCAN+rVV10": 2.94, "PBEsol": 3.05, "HSE06": 3.05, "DD-PBE0": 3.13}, "r²SCAN": {"lowest_site": {"film's_bonds_changed": {"broken": {"Si–O": 1}}, "neighbours_Å": "O 1.87, O 2.20, O 2.21, O 2.25, O 2.25, O 2.26, O 2.56", "guest's_Bader_charge_e": 2.12, "cell's_moment_μB": 0, "highest_filled_level": {"over_the_film's_valence_edge_eV": 0.9, "share_on_the_guest": 0.0}, "lowest_empty_level": {"over_the_film's_valence_edge_eV": 4.4, "share_on_the_guest": 0.77}, "film's_strain_energy_eV": 9.35, "atoms_within_3.6_Å_of_the_guest_xyz": "O -0.98 -0.76 -1.40; O -0.99 1.94 0.33; O 0.71 -1.48 1.49; O 0.89 1.70 -1.16; O 1.79 -0.50 -1.27; O 2.00 0.56 0.89; O -1.64 -0.76 1.81; Si 2.51 1.04 -0.79; Si -0.37 2.71 -1.02; Si 2.25 -0.88 1.63; Si -0.70 -2.09 2.14; Si -1.28 -0.66 -2.98; Si -1.51 2.53 1.79; H -1.23 -3.33 0.13; O -0.24 2.29 2.74"}, "highest_top": {"distance_from_the_lowest_site_Å": 4.1, "film's_bonds_changed_since_then": {"made": {"Si–O": 1}}, "neighbours_Å": "H 2.16, O 2.18, O 2.18, H 2.30, O 2.68", "guest's_Bader_charge_e": 1.3, "cell's_moment_μB": 0.0, "guest's_Hirshfeld_moment_μB": 0.15, "highest_filled_level": {"over_the_film's_valence_edge_eV": 3.06, "share_on_the_guest": 0.62}, "lowest_empty_level": {"over_the_film's_valence_edge_eV": 4.46, "share_on_the_guest": 0.77}, "film's_strain_energy_eV": 2.0, "atoms_within_3.6_Å_of_the_guest_xyz": "H -0.32 1.70 1.30; O -0.79 -2.03 0.01; O -2.17 0.11 0.01; H -0.45 2.19 -0.51; C -0.30 2.51 0.53; Si -2.04 -1.40 0.98; O 2.67 0.18 0.09; H 1.49 -1.63 -2.24; H 0.66 3.02 0.59; O -0.76 -0.93 -3.16; Si 3.09 0.14 -1.53; O 2.35 1.44 -2.14"}, "hops": [{"top_eV": 2.79, "neighbours_at_the_top_Å": "O 1.83, O 2.08, O 2.22, O 2.29, O 2.38, Si 2.60", "next_site_eV": 1.64, "neighbours_there_Å": "O 1.88, O 2.28, H 2.32, H 2.35, O 2.44, Si 2.57, O 2.92", "guest_moves_Å": 4.0, "film's_largest_move_Å": 1.9, "lesser_sites_passed": 1}, {"top_eV": 2.93, "neighbours_at_the_top_Å": "H 2.16, O 2.18, O 2.18, H 2.30, O 2.68", "next_site_eV": 1.45, "neighbours_there_Å": "O 1.85, O 2.15, O 2.39, O 2.49, Si 2.56", "guest_moves_Å": 2.4, "film's_largest_move_Å": 2.7, "lesser_sites_passed": 1}, {"top_eV": 2.56, "top_is": "the highest point of a pull or a band, as no saddle converged", "neighbours_at_the_top_Å": "O 2.21, O 2.22, O 2.23, O 2.33", "next_site_eV": 1.01, "neighbours_there_Å": "H 1.79, C 2.18, O 2.22, O 2.29, O 2.34", "guest_moves_Å": 2.4, "film's_largest_move_Å": 3.9, "lesser_sites_passed": 4}, {"top_eV": 1.98, "neighbours_at_the_top_Å": "H 1.79, C 2.10, O 2.22, H 2.45, H 2.60, O 2.75, O 2.84", "next_site_eV": 1.27, "neighbours_there_Å": "H 1.80, C 2.12, O 2.24, O 2.24, O 2.76", "guest_moves_Å": 3.4, "film's_largest_move_Å": 2.9, "lesser_sites_passed": 2}, {"top_eV": 2.02, "neighbours_at_the_top_Å": "H 1.80, C 2.11, O 2.15, H 2.39", "next_site_eV": 1.65, "neighbours_there_Å": "H 1.79, C 2.19, O 2.27, O 2.31, H 2.38", "guest_moves_Å": 3.6, "film's_largest_move_Å": 2.2, "lesser_sites_passed": 1}, {"top_eV": 2.72, "top_is": "the highest point of a pull or a band, as no saddle converged", "neighbours_at_the_top_Å": "H 1.80, O 2.15, H 2.17, H 2.27, H 2.29, C 2.41, O 2.45", "next_site_eV": 2.28, "neighbours_there_Å": "H 1.78, O 2.11, H 2.30, C 2.32, O 2.36, H 2.50", "guest_moves_Å": 2.7, "film's_largest_move_Å": 4.1}], "film's_bonds_changed_at_the_end": {"broken": {"C–H": 1}, "made": {"Si–O": 1}}, "lasting_change_in_the_film_eV": 0.0}}}, "doubts": ["Some of these results are doubtful; see the notes after them."], "notes_on_the_results": {"doubts": ["The highest top in cell 1 is the highest point of a pull or a band, as no saddle converged, so it's rough.", "In cell 1 the single points put the barrier far from the search's own, so an electronic state probably differs.", "At the highest top in cell 3, the state in DD-PBE0 has opposite spins on different atoms, but the structure was found without spin."]}, "run_times": ["further relaxations at one charge, in r²SCAN at the searches' cutoff, in our DFT code, 3 runs (126 atoms): 1,666 to 3,820 s each on 8 vCPUs (AMD EPYC, Intel Xeon).", "a stretch of the search for hops, in r²SCAN at the searches' cutoff, in our DFT code, 12 runs (126 atoms): 2,808 to 8,927 s each on 16 vCPUs (AMD EPYC, AMD EPYC 9755, Intel Xeon, Intel Xeon 6975P-C).", "searches for saddles and their ends with a learned potential, and not DFT, 6 runs (126 atoms): 787 to 939 s each on one shared H100.", "saddles from proposed paths, in r²SCAN at the searches' cutoff, in our DFT code, 3 runs (126 atoms): 4,898 to 13,915 s each on 8 vCPUs (AMD EPYC 9755, Intel Xeon).", "single points in r²SCAN, with the search for lower states, in our DFT code, 10 runs (125 to 126 atoms): 162 to 1,468 s each on 8 vCPUs (AMD EPYC 9755).", "single points in r²SCAN, then r²SCAN+rVV10, then PBEsol, with the search for lower states, in our DFT code, 9 runs (126 atoms): 190 to 793 s each on 8 vCPUs (AMD EPYC 9755).", "single points in HSE06, then DD-PBE0, with the search for lower states, in our DFT code, 9 runs (126 atoms): 29 to 56 s each on one H100.", "relaxations of the film with the guest taken out, in r²SCAN at the searches' cutoff, in our DFT code, 3 runs (125 atoms): 316 to 460 s each on 4 vCPUs (AMD EPYC 9755).", "a stretch of the search for hops, in r²SCAN at the searches' cutoff, in our DFT code, 2 runs (126 atoms): 621 to 1,339 s each on one H100."]}